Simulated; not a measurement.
{"formula": "TaPd4Au4", "space_group": "I4/mmm", "property": "Bader charges", "method": {"name": "r²SCAN, with Bader's analysis of the density", "program": "our DFT code", "known_error": "In our tests on over 100 crystals, our DFT code's and VASP's mean charges of an element differed by 0.01 e in the median, and by about 0.3 e at most, in perchlorates, where our DFT code's match a calculation with all the electrons."}, "notes": ["A Bader charge is not an oxidation state: in a salt it's usually smaller, and in an alloy it also counts how the atoms share the space.", "Our own script averages the atoms' charges, and gives any maximum of the density on a bond between two like atoms of a non-metal or metalloid to those atoms.", "Electrons between the atoms, as in an electride, count as an atom's unless the density has a maximum there.", "The values leave out spin–orbit coupling."], "values": {"mean_charges_e": {"Ta": 1.74, "Pd": -0.18, "Au": -0.25}, "mean_basin_volumes_Å3": {"Ta": 12.5, "Pd": 15.5, "Au": 17.9}}, "structure": {"cell": {"a": 8.685, "c": 3.869}, "sites": [["Ta", "2a", 0, 0, 0], ["Pd", "8h", 0.3423, 0.3423, 0], ["Au", "8i", 0.3276, 0, 0]], "relaxed_in": "r²SCAN", "starting_structure": "a calculated one, made by putting other elements into a structure from the Materials Project or the Crystallography Open Database and relaxing it with the learned potential PET-OMat"}, "ground_state": {"method": "r²SCAN", "program": "our DFT code", "energy_above_hull_meV_per_atom": 4, "magnetic_order": "none"}, "run_times": {"this_property": ["Our DFT code, r²SCAN single point with Bader charges (9 atoms, 648 k-points): 18 s on 4 vCPUs (AMD EPYC)."]}}